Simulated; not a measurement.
{"formula": "Na17Al5O16", "space_group": "Cm", "property": "Bader charges", "method": {"name": "r²SCAN, with Bader's analysis of the density", "program": "our DFT code", "known_error": "In our tests on over 100 crystals, our DFT code's and VASP's mean charges of an element differed by 0.01 e in the median, and by about 0.3 e at most, in perchlorates, where our DFT code's match a calculation with all the electrons."}, "notes": ["A Bader charge is not an oxidation state: in a salt it's usually smaller, and in an alloy it also counts how the atoms share the space.", "Our own script averages the atoms' charges, and gives any maximum of the density on a bond between two like atoms of a non-metal or metalloid to those atoms.", "The remaining notes are on the crystal's structure and ground state.", "The gap in r²SCAN is typically 20 to 30% too narrow, by our tests."], "values": {"mean_charges_e": {"Na": 0.86, "Al": 2.54, "O": -1.7}, "mean_basin_volumes_Å3": {"Na": 9.1, "Al": 3.5, "O": 20.7}}, "structure": {"cell": {"a": 5.938, "b": 32.829, "c": 5.947, "beta": 119.69}, "sites": [["Na", "2a", 0, 0, 0], ["Na", "4b", 0.0003, 0.0886, 0.2969], ["Na", "4b", 0.0041, 0.1762, 0.0231], ["Na", "4b", 0.035, 0.454, 0.4115], ["Na", "4b", 0.0352, 0.3622, 0.4347], ["Na", "4b", 0.0595, 0.2704, 0.4362], ["Na", "4b", 0.4478, 0.2245, 0.8621], ["Na", "4b", 0.4634, 0.0458, 0.8764], ["Na", "4b", 0.4625, 0.1369, 0.903], ["Al", "2a", 0.9991, 0, 0.4843], ["Al", "4b", 0.4985, 0.4098, 0.8148], ["Al", "4b", 0.4982, 0.3197, 0.4958], ["O", "2a", 0.2853, 0, 0.47], ["O", "2a", 0.7143, 0, 0.1852], ["O", "4b", 0.0059, 0.2165, 0.7182], ["O", "4b", 0.2108, 0.3143, 0.1977], ["O", "4b", 0.2139, 0.4069, 0.8313], ["O", "4b", 0.2803, 0.1855, 0.4718], ["O", "4b", 0.2831, 0.093, 0.1139], ["O", "4b", 0.4987, 0.4566, 0.6628], ["O", "4b", 0.4994, 0.3702, 0.6134]], "relaxed_in": "r²SCAN", "starting_structure": "a calculated one from the Materials Project"}, "ground_state": {"method": "r²SCAN", "program": "our DFT code", "energy_above_hull_meV_per_atom": 0, "magnetic_order": "none"}, "run_times": {"this_property": ["Our DFT code, r²SCAN single point with Bader charges (38 atoms, 120 k-points): 47 s on 16 vCPUs (AMD EPYC)."]}}